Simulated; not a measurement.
{"formula": "AuSb", "space_group": "Fm-3m", "property": "relaxed structure and formation energy", "method": {"name": "r²SCAN", "program": "dft", "known_error": "On compounds other than oxides and halides in our tests, it missed measured formation enthalpies by 0.06 eV per atom and volumes by 1.6% on average. Its competing phases and elements may have used any of our builds. Put on one zero, their energies agreed within 0.13 meV per atom in nine of ten, but about one magnetic run in fifty ended in another state."}, "notes": ["A learned potential took the relaxation's first steps, and DFT finished it. No distortion of lower symmetry was looked for, except any that an order of spins or orbitals brings, so the crystal may be unstable against one.", "The values with spin–orbit coupling rest on a further run, with no atom moved. All the others leave it out.", "The hull is built from a list of measured and predicted phases of these elements, in the same method. Most of those were relaxed by a learned potential and then loosely by DFT, which in a few left the potential's cell as it was.", "In our tests the cohesive energies of 22 transition metals missed by 0.4 eV per atom on average, and a compound carries its elements' errors in proportion.", "The states at the Fermi level are averaged over about 0.1 eV.", "The formation energy is relative to fcc Au and rhombohedral Sb.", "Our list of phases has no other structure of this formula, so none was compared."], "values": {"formation_energy_eV_per_atom": -0.017, "energy_above_hull_meV_per_atom": 27, "cohesive_energy_eV_per_atom": 3.0, "band_gap_eV": 0.0, "states_at_fermi_level_per_eV_per_atom": 0.47, "unenhanced_sommerfeld_coefficient_mJ_per_K2_per_mol_of_atoms": 1.1, "density_g_per_cm3": 11.43, "volume_Å3_per_atom": 23.15, "magnetic_order": "none", "formation_energy_with_spin_orbit_eV_per_atom": -0.02, "band_gap_with_spin_orbit_eV": 0.0, "states_at_fermi_level_with_spin_orbit_per_eV_per_atom": 0.46, "dimensions_of_bonding": 3, "is_polar": false, "nearest_neighbours_Å": {"Au–Sb": 2.85}, "neighbours": {"Au": "6 Sb at 2.85 Å [octahedron]", "Sb": "6 Au at 2.85 Å [octahedron]"}, "lowest_mixture_of_other_formulas": [{"formula": "AuSb2", "space_group": "Pa-3", "share_of_atoms": 0.75, "formation_energy_eV_per_atom": -0.059, "structure_is_from": "the Materials Project"}, {"formula": "Au", "share_of_atoms": 0.25}], "energy_above_that_mixture_meV_per_atom": 27}, "structure": {"cell": {"a": 5.7}, "sites": [["Au", "4a", 0, 0, 0], ["Sb", "4b", 0.5, 0.5, 0.5]], "relaxed_in": "r²SCAN", "before_relaxation": {"source": "a calculated one, made by putting other elements into a structure from the Materials Project or the Crystallography Open Database and relaxing it with the learned potential PET-OMat", "space_group": "Fm-3m", "cell": {"a": 5.743}, "sites": [["Au", "4a", 0, 0, 0], ["Sb", "4b", 0.5, 0.5, 0.5]]}}, "notes_on_the_results": {"notes": ["The relaxed crystal is itself among the listed phases, one from Alexandria.", "No lower state came from starting with parallel spins."]}, "run_times": {"relaxation_and_ground_state": ["r²SCAN single point, 4 runs (2 atoms): from 3 s (11×11×11 k-mesh, light settings) to 6 s (11×11×11 k-mesh, spin-polarised, light settings) on 4 vCPUs (Intel Xeon), summing to 18 s.", "r²SCAN relaxation (2 atoms, 2,000 k-points, 4 steps): 3 s on 4 vCPUs (AMD EPYC 9R45).", "r²SCAN relaxation (2 atoms, 17×17×17 k-mesh, 4 steps): 4 s on 16 vCPUs (AMD EPYC).", "r²SCAN single point with band energies (2 atoms, 1,024 k-points, bands at 145 k-points): 3 s on 4 vCPUs (AMD EPYC 9R45).", "r²SCAN single point with density of states (2 atoms, 14×14×14 k-mesh): 3 s on 4 vCPUs (AMD EPYC).", "r²SCAN+SOC single point with density of states (2 atoms, 14×14×14 k-mesh): 6 s on 4 vCPUs (AMD EPYC 9R45).", "Together these used 3.3 vCPU-minutes."]}}